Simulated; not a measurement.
{"material": "amorphous As₃₁Ge₁₇Se₂₉Te₂₃", "nominal_atomic_percent": {"As": 31.0, "Ge": 17.0, "Se": 29.0, "Te": 23.0}, "how_its_cells_were_made": "A learned potential (a NEP) cooled 6 melts of about 100 atoms (starting temperature 1200 K) at 0.7 K/ps, under 0.3 GPa, and another, PET-MAD, annealed them. VASP, in r²SCAN+rVV10 without spin, then relaxed each glass's atoms and volume at 0 K. The melts were cooled under a load, which was chosen to bring six trial glasses near their measured densities. So fast a quench leaves more disorder than a real glass has, and the composition may really crystallise or unmix.", "cells": 6, "density": {"method": "The volume that VASP's r²SCAN+rVV10 gave after the learned potential's quench.", "known_error": "It was about 4% under the measured density in 32 chalcogenide glasses and films.", "g_per_cm3": 4.76}, "thermal_conductivity": {"method": "Calculated by the harmonic theory of Allen and Feldman, in r²SCAN+rVV10 without spin, by our plane-wave PAW DFT code. That relaxed each cell's atoms again at its volume, to 0.003 eV/Å, and found its force constants by perturbation theory, at 300 eV and Γ. They were interpolated to 4×4×4 wavevectors, with the long-ranged forces of the Born charges. A mode's diffusivity sums its couplings to the others by the heat flux, and we gave that sum's delta function a Gaussian's standard deviation of 0.36 to 0.39 meV, which is four spacings of the lower half of the modes. The modes have Bose–Einstein statistics, and the structure is frozen at every temperature. Anharmonicity, the long free paths of sound waves, any electrons' heat and a film's interfaces are left out.", "known_error": "It usually reads low, and it failed its check on changes. For about 35 chalcogenide glasses and films at room temperature, it gave a median of about 0.75 of the measured value, and 0.6 to 1.15 for eight in ten. Most bulk selenides read about 0.7, as did Ge₂Sb₂Te₅, the best-measured film, while one laboratory's films and two Te-rich glasses mostly read high. It followed the changes among bulk Ge–Ga–Se glasses, but among like tellurides it did worse than assuming none. Other temperatures are unchecked, and many such glasses soften or crystallise below 600 K.", "numerical_tests": "In tests on about ten chalcogenide cells, another k-point moved the value at 300 K by up to 4%, and the recommended 500 eV by about 1% at most. Leaving out the Born charges' forces lowered it by 2 to 6%. VASP's force constants, with our own sum, gave 7% more in one cell. Twice the atoms moved GeSe₂'s by −1 ± 3%.", "at_300_k_w_per_m_k": 0.134, "its_standard_error_over_the_cells": 0.004, "by_cell_at_300_k_w_per_m_k": {"1": 0.119, "2": 0.148, "3": 0.128, "4": 0.137, "5": 0.137, "6": 0.136}, "thermal_diffusivity_at_300_k_mm2_per_s": 0.104, "by_temperature_w_per_m_k": {"100 K": 0.123, "150 K": 0.129, "200 K": 0.132, "250 K": 0.133, "300 K": 0.134, "400 K": 0.135, "500 K": 0.135, "600 K": 0.136}}, "minimum_thermal_conductivity": {"method": "Cahill and Pohl's formula, for comparison, with the speeds of sound from Voigt's averages of VASP's r²SCAN+rVV10 elastic constants. For those a learned potential proposed how the ions follow a strain.", "known_error": "It reads high. For about 35 chalcogenides, the value at 300 K was a median 1.3 times the measured one, and 1.1 to 2.1 for eight in ten. Such cells' Young's moduli average about 14% under the measured ones, so the speeds are probably a little low.", "longitudinal_and_transverse_speeds_km_per_s": [2.26, 1.22], "at_300_k_w_per_m_k": 0.26, "at_high_temperature_w_per_m_k": 0.27}, "thermodynamics": {"method": "Our harmonic sums over the same r²SCAN+rVV10 modes of our DFT code, at constant volume.", "known_error": "They weren't checked against measurements. They leave out anharmonicity, expansion, the glass transition and the configurational entropy.", "heat_capacity_j_per_g_k": {"100 K": 0.202, "150 K": 0.239, "200 K": 0.256, "250 K": 0.265, "300 K": 0.271, "400 K": 0.276, "500 K": 0.279, "600 K": 0.281}, "vibrational_entropy_at_300_k_j_per_k_and_mole_of_atoms": 42.2, "zero_point_energy_mev_per_atom": 25.5}, "vibrations": {"method": "Our sums over the same harmonic r²SCAN+rVV10 modes and Allen–Feldman diffusivities of our DFT code, with the cells pooled. A participation ratio is 1 where all atoms share a mode's energy equally.", "known_error": "They weren't checked against measurements. In four cells of various glasses, VASP's wavenumbers agreed within about 5 cm⁻¹ (root mean square). So small a cell describes the lowest band poorly, and overstates a localised mode's participation ratio.", "columns": ["per cent of the modes", "their mean diffusivity in mm²/s", "per cent of the conductivity at 300 K", "their mean participation ratio at Γ", "per cent of the infrared intensity at Γ, by the Born charges of every cell"], "by_wavenumber_per_cm": {"0 to 20": [2.8, 0.438, 12.2, 0.37, 0.6], "20 to 40": [9.0, 0.273, 24.7, 0.41, 1.8], "40 to 60": [11.2, 0.198, 22.3, 0.43, 2.8], "60 to 80": [11.7, 0.147, 17.1, 0.44, 4.3], "80 to 100": [10.3, 0.107, 10.9, 0.42, 4.5], "100 to 120": [7.2, 0.065, 4.6, 0.33, 4.0], "120 to 140": [4.1, 0.025, 1.0, 0.19, 2.2], "140 to 160": [2.8, 0.01, 0.3, 0.09, 5.1], "160 to 180": [4.1, 0.015, 0.6, 0.1, 5.2], "180 to 200": [6.1, 0.016, 0.9, 0.11, 8.2], "200 to 220": [6.9, 0.018, 1.2, 0.11, 13.3], "220 to 240": [8.2, 0.023, 1.7, 0.14, 17.5], "240 to 260": [7.5, 0.026, 1.7, 0.15, 15.3], "260 to 280": [4.9, 0.014, 0.6, 0.09, 9.3], "280 to 300": [2.8, 0.007, 0.2, 0.06, 5.4], "300 to 320": [0.4, 0.007, 0.0, 0.06, 0.7]}}, "dielectric_response": {"method": "Perturbation theory in r²SCAN+rVV10 by our DFT code, on one shifted k-point, with the ions' part from the harmonic modes at Γ. One soft mode can dominate that part in a cell, so these are medians over every cell.", "known_error": "These weren't checked against measurements, and defect levels in a quenched cell's gap can inflate them. In 99 chalcogenide cells the electronic constant was a median 6% above that of a method in VASP, and the static one 9%. In cells 1, 2, 3, 4 and 6, the program warned that the k-points may be too few for this response.", "electronic_dielectric_constant": 10.8, "static_dielectric_constant": 15.7, "mean_born_charges_e": {"As": 0.73, "Ge": 2.18, "Se": -1.43, "Te": -0.82}}, "run_times": ["r²SCAN+rVV10 relaxation, perturbation theory with a field and Allen–Feldman sums in our DFT code, 6 runs (97 to 103 atoms): 1,070 to 2,778 s each on 16 vCPUs (AMD EPYC)."]}